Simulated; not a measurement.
{"formula": "AgPuSe2", "space_group": "P-42_1m", "property": "relaxed structure and formation energy", "method": {"name": "r²SCAN+rVV10", "program": "dft", "known_error": "On compounds of Pa to Cm in our tests, with or without rVV10, it missed over 50 measured formation enthalpies by 0.07 to 0.08 eV per atom and 147 volumes by 2.2% on average."}, "notes": ["A learned potential took the relaxation's first steps, and DFT finished it. No distortion of lower symmetry was looked for, except any that an order of spins or orbitals brings, so the crystal may be unstable against one.", "The values with spin–orbit coupling rest on a further run, with no atom moved and the spins started along c. All the others leave it out. With Pa to Cm we haven't tested the coupling's effect on the formation energy against measurement, and it can differ much between functionals and between programs.", "The hull is built from a list of measured and predicted phases of these elements, in the same method. Most of those were relaxed by a learned potential and then loosely by DFT, which in a few left the potential's cell as it was.", "In our tests the cohesive energies of 22 transition metals missed by 0.4 eV per atom on average, and a compound carries its elements' errors in proportion.", "In our tests the cohesive energies of Th to Cm missed by up to 1 eV per atom.", "The density takes Pu's mass number as 244.", "Our list of phases has no other structure of this formula, so none was compared.", "A partly filled 5f shell has several states in r²SCAN, and a calculation can end in one that is up to 0.1 eV per atom above the lowest, with another gap and another ranking of the magnetic orders.", "The moments on plutonium are the spins alone, without the orbital moment, which opposes the spin and is usually as large or larger. The real moments on plutonium, and their order, may be quite different, or they may vanish. With five 5f electrons plutonium's real moment is about 1 μB at most, and with six it is zero, so a larger spin here doesn't mean a larger real moment.", "Plutonium has no stable isotope, so this crystal is radioactive.", "Its two gaps alone don't show whether spin–orbit coupling has inverted the bands.", "With spin–orbit coupling a gap in r²SCAN+rVV10 is usually too narrow, unless the bands are inverted, so it needn't be nearer the real one than the gap without.", "r²SCAN+rVV10 can choose the wrong magnetic order, or give one to a crystal that really has none."], "caution": "Some of these results are doubtful; see the notes after them.", "structure": {"cell": {"a": 6.842, "c": 4.349}, "sites": [["Ag", "2a", 0, 0, 0], ["Pu", "2c", 0, 0.5, 0.2227], ["Se", "4e", 0.2012, 0.7012, 0.73]], "relaxed_in": "r²SCAN+rVV10", "before_relaxation": {"source": "a calculated one from the Alexandria database", "space_group": "P-42_1m", "cell": {"a": 6.834, "c": 4.356}, "sites": [["Ag", "2a", 0, 0, 0], ["Pu", "2c", 0, 0.5, 0.2171], ["Se", "4e", 0.2016, 0.7016, 0.7263]]}}, "values": {"formation_energy_eV_per_atom": -1.238, "energy_above_hull_meV_per_atom": 14, "cohesive_energy_eV_per_atom": 4.31, "band_gap_eV": 0.5, "gap_is_direct": false, "least_direct_gap_eV": 0.62, "density_g_per_cm3": 8.32, "volume_Å3_per_atom": 25.44, "magnetic_order": "ferromagnetic", "kind_of_order_is_decided_in_this_method": false, "net_moment_μB_per_formula_unit": 5.0, "formation_energy_with_spin_orbit_eV_per_atom": -1.211, "band_gap_with_spin_orbit_eV": 0.27, "dimensions_of_bonding": 3, "is_polar": false, "nearest_neighbours_Å": {"Ag–Se": 2.73, "Pu–Se": 2.89}, "neighbours": {"Ag": "4 Se at 2.73 Å [AgSe₄, with angles of 101 and 129°]", "Pu": "6 Se (2 at 2.89, 2 at 2.90 and 2 at 2.94 Å) [PuSe₆ octahedron, angles 83 to 96°]", "Se": "2 Ag at 2.73 Å and 3 Pu (1 at 2.89, 1 at 2.90 and 1 at 2.94 Å)"}, "shortest_distances_of_other_pairs_Å": {"Ag–Pu": 3.56}, "lowest_mixture_of_other_formulas": [{"formula": "Pu2Se3", "space_group": "Pnma", "share_of_atoms": 0.625, "formation_energy_eV_per_atom": -1.929, "structure_is_from": "the Materials Project"}, {"formula": "Ag2Se", "space_group": "P2_12_12_1", "share_of_atoms": 0.375, "formation_energy_eV_per_atom": -0.125, "structure_is_from": "the Materials Project"}], "energy_above_that_mixture_meV_per_atom": 14}, "notes_on_the_results": {"notes": ["Opposed spins lay about as low or lower in the rougher runs, and that order may not have been relaxed in the structure by which parallel spins then gained, so the kind of order isn't decided.", "Through its 4 Se, Ag shares edges with 4 Pu, and corners with 4 Ag (Ag–Se–Ag 125°) and 4 Pu. Through its 6 Se, Pu shares edges with 4 Ag and 2 Pu, and corners with 4 Ag and 8 Pu (Pu–Se–Pu 128 to 136°).", "The formation energy is relative to fcc Ag, distorted δ-Pu (not its usual form, antiferromagnetic in r²SCAN+rVV10, unlike the real metal) and trigonal Se.", "A distortion to a lower symmetry strains the crystal by up to 0.4% and shifts atoms by up to 0.01 Å, which is averaged out in the structure that is given.", "The band gap is indirect, from M to Γ. Both edges of the gap belong to the majority spin. The least direct gap within one spin lies at Γ. r²SCAN puts the filled 5f levels of plutonium too high and the empty ones too low, so the real gap may be much wider than r²SCAN's."]}, "run_times": {"relaxation_and_ground_state": ["The learned potential PET-OMat, first guess at the structure, which DFT may not use (8 atoms): 8 s on 4 vCPUs (Intel Xeon).", "r²SCAN+rVV10 single point, 6 runs (8 atoms, spin-polarised): from 79 s to 2.2 min (both of those: 160 k-points, light settings) on 4 vCPUs (Intel Xeon), summing to 11 min.", "r²SCAN+rVV10 single point, 17 runs (spin-polarised): from 39 s (16 atoms, 100 k-points, light settings) to 8.0 min (16 atoms, 275 k-points) on 16 vCPUs, summing to 70 min.", "r²SCAN+rVV10 relaxation, 6 runs (spin-polarised): from 96 s (16 atoms, 63 k-points, 4 steps) to 30 min (16 atoms, 216 k-points, 4 steps) on 16 vCPUs, summing to 68 min.", "r²SCAN+rVV10 relaxation (16 atoms, 216 k-points, spin-polarised, 5 steps): 16 min on 32 vCPUs (Intel Xeon).", "r²SCAN+rVV10 relaxation, with its SCF unconverged (16 atoms, 60 k-points, spin-polarised): 4.2 min on 16 vCPUs (Intel Xeon).", "r²SCAN+rVV10 single point with band energies, 2 runs (8 atoms, 180 k-points, spin-polarised): 2.5 min (bands at 44 k-points) and 4.0 min (bands at 208 k-points) on 16 vCPUs (Intel Xeon).", "r²SCAN+rVV10 single point with band energies (8 atoms, 54 k-points, bands at 17 k-points, spin-polarised): 4.8 min on 4 vCPUs (Intel Xeon).", "r²SCAN+rVV10+SOC single point with band energies, 2 runs (8 atoms, 54 k-points): 6.4 min (bands at 17 k-points) and 16 min (with a search for the band edges over many further k-points) on 16 vCPUs (Intel Xeon).", "Together these used 55 vCPU-hours."]}}